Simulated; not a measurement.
{"material": "amorphous SiO₂/largely crystalline HfO₂ with an oxide layer of 75% B and 25% Zr", "family": "dipole layers between amorphous silica and largely crystalline hafnia", "design": {"dopant": "B", "codopant": "Zr", "share": 25}, "added_cations_1e14_per_cm2": {"B": 5.44, "Zr": 1.81}, "method": "Learned potentials made this structure. NEP89 quenched the two films, and PET-MAD relaxed them, and then, with every mass set to 25 u, melted the middle of the stack at 5000 K, held it at 3200 K for 4.5 ps, cooled it to 1400 K in 9 ps and then to 100 K, and relaxed it. r²SCAN at 500 eV (PAW, Γ point, dipole correction) then relaxed it for up to 12 steps, towards 0.12 eV/Å. Atoms tagged 0 stayed where the potentials put them, and those tagged 2 moved as one body. The undoped stacks' and crystalline oxides' values were calculated beforehand in the DFT code, with the same PAW files. A threshold shift is the vacuum step of a blank, which is the same stack with a layer of HfO₂, less this stack's.", "check_against_measurements": "This method missed its check: for six elements, differences between mean shifts were 0.32 V off, where 0.25 was allowed and predicting no change gives 0.44. That supports a large change's direction, and not its size. The other quantities are unchecked. No measured shift was compared for B. No measured shift was compared for Zr.", "limits": "There is no silicon channel, gate metal or fixed charge, and the layer was put at the interface by hand. The potentials have no explicit long-range electrostatics. PET-MAD's energies favour large dipoles more than r²SCAN's do, so it probably exaggerates differences between layers. The slab's free faces can set its gap. The melt's height is fixed by an assumed volume for each oxide, which the added thickness mostly repeats.", "note": "This is one small glass. Its step scatters from glass to glass by 0.6 to 1.2 V, depending on the layer, so only the mean of many is a prediction. A state's shares are as the DFT code divides it among the atoms, and another division would give other shares.", "zero_of_the_shifts": "The blank only adds HfO₂ to HfO₂, which should shift nothing, yet its vacuum step lies 0.26 ± 0.05 V from that of the stack with no layer, for an unknown cause. So the zero of these shifts is unsure by about that much, and those from the blank were mostly more negative than the measured ones. This layer's mean shift is negative from the blank and positive from the stack with no layer, so the calculation doesn't show which way it moves a threshold.", "threshold_shift_of_all_cells_V": {"mean": -0.006, "standard_error": 0.083, "cells": 126, "mean_from_the_stack_with_no_layer": 0.252}, "r2SCAN": {"vacuum_step_hafnia_less_silica_eV": -0.859, "slab_gap_eV": 3.982, "highest_filled_state_shares": {"Si": 0.0, "O": 0.95, "Hf": 0.05, "B": 0.0, "Zr": 0.0}, "lowest_empty_state_shares": {"Si": 0.0, "O": 0.37, "Hf": 0.55, "B": 0.01, "Zr": 0.06}, "threshold_shift_V": -0.925, "largest_force_left_eV_per_angstrom": 0.091, "dopants": {"B": {"effective_coordination_number": 2.93, "oxygen_bond_angstrom": 1.369, "share_of_its_oxygens_on_Si": 0.25, "share_of_its_oxygens_on_Hf": 0.5}, "Zr": {"effective_coordination_number": 4.34, "oxygen_bond_angstrom": 2.027, "share_of_its_oxygens_on_Si": 0.2, "share_of_its_oxygens_on_Hf": 0.6}}, "Si_O_Si_bridges": 44, "oxygens_on_one_Si": 8, "O_O_bonds": 0}, "structure_from_the_learned_potentials": {"cell_angstrom": [10.5, 10.5, 29.0], "elements": "Si Si Si O O Si O Si O O O O O Si O Si O Si O O O Si O O Si O O O O O Si Si Si O Si Si O Si O O O O Si O Si O O O O O Si Si O O O Si Si O O O Si O O Si O O O O O O O O O O Hf O Hf Hf Hf O O Hf O O O O O O Hf Hf O Hf Hf O O Hf Hf O O Hf Hf Hf O O O Hf O Hf O Hf Hf O O O O O Hf O O Hf O O O O O O O O O O Hf O O O O O Hf O O Hf O O O Hf O O B O B O B B O B O Zr O O B O O Zr O O O", "tags": "011111111000010101011101111100100011001111100111110000000001000010010111211122221121122112212122121221212111221211121122111121211211222121222221111111111111111111111", "positions_angstrom": [[6.223, 4.49, 6.658], [6.004, 4.493, 9.709], [8.245, 2.596, 10.8], [4.188, 2.941, 12.345], [7.139, 4.534, 17.177], [1.147, 5.725, 10.994], [0.808, 5.034, 9.571], [8.865, 6.587, 12.034], [10.328, 5.936, 11.958], [4.187, 0.811, 6.007], [7.568, 8.087, 6.109], [6.368, 3.982, 8.186], [7.666, 4.291, 5.91], [4.578, 6.929, 13.265], [9.73, 7.758, 7.59], [4.822, 1.444, 12.136], [4.166, 2.169, 8.201], [7.857, 1.369, 13.342], [9.373, 4.705, 7.844], [8.578, 2.494, 12.387], [3.946, 0.333, 12.887], [2.918, 9.589, 12.868], [4.89, 8.663, 6.462], [2.098, 9.746, 14.25], [7.233, 8.148, 14.14], [6.182, 6.063, 10.127], [8.384, 7.107, 10.59], [6.677, 9.089, 10.602], [3.679, 10.112, 8.301], [10.27, 10.38, 7.318], [7.252, 10.292, 9.567], [9.988, 9.17, 8.332], [6.169, 7.696, 6.918], [6.127, 0.39, 8.483], [6.896, 7.521, 10.024], [3.849, 4.367, 11.624], [9.416, 6.224, 5.56], [9.2, 7.764, 6.055], [9.528, 3.178, 10.012], [2.258, 4.754, 11.654], [3.6, 8.119, 12.784], [10.17, 9.06, 11.46], [1.11, 8.792, 10.613], [8.571, 9.499, 9.009], [10.389, 3.931, 8.857], [6.084, 7.578, 13.182], [7.856, 1.097, 10.304], [6.976, 3.583, 10.627], [1.607, 7.256, 10.734], [8.763, 10.495, 12.903], [9.216, 4.729, 6.214], [3.746, 9.859, 6.681], [6.428, 7.874, 8.541], [5.076, 3.48, 6.052], [2.205, 9.547, 6.14], [0.645, 10.102, 5.984], [0.906, 2.618, 6.315], [0.977, 9.071, 8.952], [0.717, 1.18, 5.512], [4.449, 4.225, 10.113], [3.995, 2.358, 6.581], [5.842, 6.102, 6.62], [2.51, 2.918, 6.189], [4.596, 0.791, 8.964], [4.68, 1.044, 10.548], [0.59, 2.769, 7.935], [10.373, 3.712, 5.638], [2.118, 9.735, 11.431], [10.183, 8.895, 5.289], [6.177, 9.693, 18.554], [6.325, 1.308, 12.746], [4.556, 5.646, 12.294], [9.811, 4.564, 21.888], [7.737, 2.825, 18.976], [7.928, 2.668, 16.813], [7.96, 1.837, 14.892], [1.062, 0.429, 22.182], [6.311, 8.338, 23.278], [2.807, 3.091, 23.281], [6.311, 9.811, 21.889], [2.826, 1.274, 17.887], [9.857, 1.364, 19.558], [6.311, 1.839, 21.696], [1.132, 0.565, 20.084], [2.553, 4.692, 18.963], [4.559, 1.794, 23.654], [1.061, 1.799, 23.654], [4.476, 0.531, 20.082], [6.29, 1.221, 19.382], [9.811, 3.093, 23.281], [2.812, 9.814, 21.895], [10.198, 7.784, 19.705], [6.308, 3.09, 23.28], [0.027, 3.172, 19.216], [1.061, 7.047, 23.654], [9.814, 8.342, 23.283], [6.044, 7.881, 19.689], [2.811, 1.842, 21.695], [6.334, 6.662, 18.031], [4.561, 0.427, 22.18], [4.559, 5.676, 22.174], [6.122, 10.034, 16.467], [6.314, 7.088, 21.692], [4.834, 5.943, 20.004], [8.057, 1.795, 23.652], [8.181, 7.328, 17.414], [2.898, 9.316, 17.299], [2.819, 10.155, 19.286], [8.062, 7.044, 23.647], [1.06, 5.681, 22.178], [6.578, 4.578, 19.145], [1.057, 4.241, 23.707], [8.071, 0.521, 20.123], [0.866, 6.043, 19.976], [9.208, 1.054, 17.504], [4.559, 4.236, 23.702], [0.564, 4.712, 18.287], [1.59, 8.431, 19.58], [9.817, 1.844, 21.697], [2.812, 8.34, 23.281], [3.285, 6.962, 17.533], [4.634, 0.496, 15.607], [9.676, 3.943, 16.666], [8.148, 8.03, 19.325], [8.059, 4.237, 23.703], [7.955, 5.533, 20.1], [9.813, 9.814, 21.894], [4.528, 4.175, 16.732], [7.481, 7.181, 15.443], [6.31, 4.561, 21.889], [2.915, 6.734, 19.528], [10.016, 9.706, 18.6], [4.562, 7.042, 23.647], [2.81, 7.091, 21.694], [9.822, 7.093, 21.695], [4.129, 8.454, 19.67], [8.06, 5.676, 22.176], [4.922, 8.344, 16.489], [2.808, 4.564, 21.892], [8.061, 0.426, 22.181], [4.563, 9.484, 23.706], [8.06, 9.486, 23.706], [1.063, 9.49, 23.711], [3.502, 3.206, 18.067], [2.11, 2.15, 15.231], [7.812, 5.63, 12.75], [7.761, 5.028, 14.007], [6.955, 9.614, 14.65], [9.187, 10.157, 17.631], [8.67, 8.083, 13.032], [1.523, 3.29, 15.6], [9.922, 4.251, 15.334], [6.415, 1.401, 17.301], [3.703, 8.178, 17.086], [5.132, 3.054, 19.259], [5.542, 5.679, 16.067], [1.767, 3.83, 16.839], [9.0, 4.864, 14.57], [9.245, 9.346, 12.429], [0.613, 3.924, 14.776], [8.367, 9.329, 16.898], [2.779, 0.377, 15.818], [4.26, 6.404, 14.737], [6.588, 4.736, 14.58], [9.971, 6.615, 17.921]]}, "structure_after_r2SCAN": {"cell_angstrom": [10.5, 10.5, 29.0], "elements": "Si Si Si O O Si O Si O O O O O Si O Si O Si O O O Si O O Si O O O O O Si Si Si O Si Si O Si O O O O Si O Si O O O O O Si Si O O O Si Si O O O Si O O Si O O O O O O O O O O Hf O Hf Hf Hf O O Hf O O O O O O Hf Hf O Hf Hf O O Hf Hf O O Hf Hf Hf O O O Hf O Hf O Hf Hf O O O O O Hf O O Hf O O O O O O O O O O Hf O O O O O Hf O O Hf O O O Hf O O B O B O B B O B O Zr O O B O O Zr O O O", "tags": "011111111000010101011101111100100011001111100111110000000001000010010111211122221121122112212122121221212111221211121122111121211211222121222221111111111111111111111", "positions_angstrom": [[6.223, 4.49, 6.658], [6.015, 4.467, 9.713], [8.261, 2.576, 10.778], [4.199, 2.795, 12.347], [7.373, 4.234, 17.018], [1.269, 5.664, 10.91], [0.9, 4.988, 9.495], [8.961, 6.48, 11.902], [10.442, 5.898, 11.836], [4.187, 0.811, 6.007], [7.568, 8.087, 6.109], [6.368, 3.982, 8.186], [7.666, 4.291, 5.91], [4.729, 6.758, 13.18], [9.73, 7.758, 7.59], [4.859, 1.312, 12.142], [4.166, 2.169, 8.201], [7.932, 1.202, 13.239], [9.373, 4.705, 7.844], [8.609, 2.401, 12.346], [4.031, 0.158, 12.89], [3.038, 9.383, 12.797], [4.89, 8.663, 6.462], [2.226, 9.434, 14.184], [7.388, 7.922, 14.005], [6.153, 6.046, 10.107], [8.407, 7.028, 10.493], [6.707, 9.058, 10.602], [3.679, 10.112, 8.301], [10.27, 10.38, 7.318], [7.248, 10.276, 9.559], [9.988, 9.17, 8.332], [6.169, 7.696, 6.918], [6.127, 0.39, 8.483], [6.899, 7.49, 10.013], [3.894, 4.216, 11.608], [9.416, 6.224, 5.56], [9.2, 7.764, 6.055], [9.547, 3.199, 10.025], [2.324, 4.669, 11.611], [3.758, 7.938, 12.654], [10.28, 8.929, 11.386], [1.21, 8.704, 10.556], [8.571, 9.499, 9.009], [10.389, 3.931, 8.857], [6.235, 7.395, 13.025], [7.862, 1.097, 10.251], [7.007, 3.578, 10.626], [1.75, 7.178, 10.614], [8.84, 10.368, 12.733], [9.216, 4.729, 6.214], [3.746, 9.859, 6.681], [6.428, 7.874, 8.541], [5.076, 3.48, 6.052], [2.205, 9.547, 6.14], [0.645, 10.102, 5.984], [0.906, 2.618, 6.315], [0.977, 9.071, 8.952], [0.717, 1.18, 5.512], [4.479, 4.106, 10.094], [3.995, 2.358, 6.581], [5.842, 6.102, 6.62], [2.51, 2.918, 6.189], [4.596, 0.791, 8.964], [4.678, 0.967, 10.55], [0.59, 2.769, 7.935], [10.373, 3.712, 5.638], [2.238, 9.614, 11.38], [10.183, 8.895, 5.289], [6.494, 9.404, 18.398], [6.382, 1.173, 12.693], [4.669, 5.45, 12.259], [10.136, 4.225, 21.678], [8.024, 2.537, 18.829], [8.199, 2.402, 16.688], [8.118, 1.584, 14.793], [1.387, 0.09, 21.971], [6.636, 7.999, 23.068], [3.132, 2.752, 23.07], [6.636, 9.472, 21.678], [3.073, 0.96, 17.712], [10.177, 1.037, 19.354], [6.635, 1.5, 21.485], [1.439, 0.226, 19.883], [2.854, 4.38, 18.741], [4.884, 1.455, 23.443], [1.385, 1.46, 23.443], [4.779, 0.21, 19.881], [6.59, 0.924, 19.224], [10.135, 2.754, 23.07], [3.137, 9.475, 21.684], [10.51, 7.459, 19.497], [6.632, 2.751, 23.07], [0.331, 2.844, 18.976], [1.385, 6.708, 23.444], [10.138, 8.003, 23.072], [6.364, 7.591, 19.508], [3.136, 1.503, 21.484], [6.638, 6.388, 17.847], [4.885, 0.088, 21.97], [4.883, 5.337, 21.963], [6.408, 9.792, 16.332], [6.638, 6.749, 21.481], [5.149, 5.607, 19.805], [8.381, 1.456, 23.441], [8.473, 7.042, 17.216], [3.2, 8.993, 17.13], [3.123, 9.817, 19.101], [8.386, 6.706, 23.437], [1.384, 5.342, 21.967], [6.861, 4.286, 18.994], [1.381, 3.902, 23.496], [8.396, 0.204, 19.917], [1.167, 5.711, 19.761], [9.496, 0.755, 17.307], [4.884, 3.897, 23.491], [0.845, 4.404, 18.065], [1.902, 8.094, 19.383], [10.141, 1.505, 21.486], [3.136, 8.001, 23.07], [3.656, 6.648, 17.344], [4.89, 0.236, 15.503], [9.934, 3.674, 16.461], [8.47, 7.741, 19.114], [8.384, 3.898, 23.492], [8.279, 5.24, 19.889], [10.138, 9.475, 21.683], [4.77, 3.87, 16.512], [7.699, 6.924, 15.256], [6.634, 4.222, 21.678], [3.228, 6.396, 19.319], [10.352, 9.382, 18.344], [4.887, 6.704, 23.436], [3.134, 6.752, 21.483], [10.146, 6.754, 21.484], [4.448, 8.127, 19.479], [8.384, 5.337, 21.965], [5.249, 8.094, 16.329], [3.132, 4.225, 21.681], [8.385, 0.087, 21.97], [4.887, 9.145, 23.495], [8.384, 9.147, 23.496], [1.388, 9.151, 23.5], [3.79, 2.886, 17.862], [2.38, 1.857, 15.03], [7.983, 5.469, 12.63], [7.966, 4.78, 13.846], [7.158, 9.395, 14.494], [9.487, 9.858, 17.416], [8.792, 7.937, 12.911], [1.772, 2.992, 15.385], [10.157, 3.952, 15.118], [6.684, 1.14, 17.162], [4.033, 7.885, 16.907], [5.404, 2.754, 19.06], [5.768, 5.405, 15.922], [2.034, 3.543, 16.616], [9.215, 4.55, 14.359], [9.336, 9.209, 12.322], [0.846, 3.607, 14.559], [8.643, 9.042, 16.694], [3.035, 0.101, 15.686], [4.468, 6.245, 14.661], [6.793, 4.487, 14.416], [10.255, 6.309, 17.709]]}, "run_times": ["melt and quench of 2 cells with the learned potential PET-MAD, 64 runs (165 atoms): 2,003 to 8,393 s each on 4 vCPUs (AMD EPYC, Intel Xeon).", "r²SCAN relaxation, 128 runs (165 atoms): 113 to 844 s each on 16 vCPUs (AMD EPYC, Intel Xeon).", "HSE06 single point, 4 runs (165 atoms): 447 to 680 s each on 16 vCPUs (AMD EPYC, Intel Xeon)."]}